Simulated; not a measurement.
{"formula": "NbSeI3", "space_group": "C2/c", "property": "spin–orbit splittings at the band edges", "method": {"name": "r²SCAN with spin–orbit coupling", "program": "dft", "known_error": "In our tests on 11 semiconductors with no atom heavier than tellurium, r²SCAN's split-off energies were typically 5% under the measured ones (in Carrier and Wei, arXiv:cond-mat/0403409), while its gaps are usually too narrow, and its spin splittings have had only one test against measurement (Sakano et al., arXiv:1205.3005)."}, "notes": ["The bands, and so the gap, were made self-consistent with spin–orbit coupling, with no atom moved.", "The crystal has an inversion, which with time reversal keeps every level twofold, so no band's spins are split.", "Coordinates of k are in the reciprocal axes of the conventional cell."], "caution": "The crystal's structure or ground state is in some doubt; see the notes after the results.", "structure": {"cell": {"a": 7.122, "b": 14.005, "c": 13.749, "beta": 99.65}, "sites": [["Nb", "8f", 0.0678, 0.0611, 0.1568], ["Se", "8f", 0.1541, 0.1919, 0.2952], ["I", "8f", 0.1263, 0.3525, 0.9088], ["I", "8f", 0.1564, 0.1015, 0.5338], ["I", "8f", 0.2551, 0.0555, 0.8085]], "relaxed_in": "r²SCAN+rVV10", "starting_structure": "a calculated one from the Materials Project"}, "values": {"r²SCAN_gap_without_the_coupling_eV": 0.89, "r²SCAN_gap_with_the_coupling_eV": 0.88, "valence_top_at": "near k = (0, 0.92, 0)", "conduction_bottom_at": "near k = (0.6, 0.02, −0.04)", "valence_spin_splitting_meV": 0, "valence_spin_splitting_coefficient_α_eV_Å": 0, "conduction_spin_splitting_meV": 0, "conduction_spin_splitting_coefficient_α_eV_Å": 0}, "ground_state": {"method": "r²SCAN+rVV10", "program": "dft", "energy_above_hull_meV_per_atom": 2, "magnetic_order": "none"}, "notes_on_the_results": {"notes": ["Without the coupling, neither edge is a threefold level that lies clear of the other bands, so no split-off energy is given.", "The remaining notes are on the crystal's structure and ground state.", "At its size, the gap in r²SCAN+rVV10 is typically 20 to 40% too narrow, by our tests, and can be under half the real one."]}, "run_times": {"this_property": ["r²SCAN single point (20 atoms, 16 k-points): 16 s on 4 vCPUs (AMD EPYC).", "r²SCAN single point (20 atoms, 75 k-points): 14 s on 16 vCPUs (AMD EPYC).", "r²SCAN single point with band energies, 3 runs (20 atoms, 40 k-points): from 15 s (bands at 15 k-points) to 29 s (bands at 66 k-points) on 16 vCPUs, summing to 63 s.", "r²SCAN+SOC single point with band energies (20 atoms, 24 k-points, with a search for the band edges over many further k-points): 41 s on 16 vCPUs (AMD EPYC).", "Together these used 33 vCPU-minutes."]}}